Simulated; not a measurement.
{"formula": "BaPr2Sc2O7", "space_group": "P4_2/mnm", "property": "self-trapping of a carrier as a small polaron", "of": {"carrier": "electron"}, "method": {"name": "r²SCAN supercell at one k-point, searched from several distortions in PBEsol, with the carrier's self-interaction avoided by taking its energy from an orbital of the distorted, neutral cell and its forces from a run with a twentieth of it, and corrected for the cell's size", "program": "VASP 6.6.1, with our DFT code for the permittivities, and pydefect 0.10.1 for the correction", "known_error": "In 34 cases in oxides and halides, of which only three were free holes, it agreed with measurement on whether a carrier traps itself."}, "notes": ["The remaining notes are on the crystal's structure and ground state.", "Pr is calculated as trivalent, with its 4f electrons held in the core, so their moment and levels are left out. Its PAW file is pslibrary's, regenerated with an added f projector that was set by agreement with VASP.", "Pr's filled 4f level can really lie above the anions' bands, and narrow the gap greatly.", "The gap in r²SCAN is usually too narrow, unless a real 4f level lies inside it."], "caution": "Some of these results are doubtful; see the notes after them.", "values": {"trapping_energy_eV": null}, "structure": {"cell": {"a": 5.812, "c": 20.51}, "sites": [["Ba", "4f", 0.2408, 0.2408, 0], ["Pr", "8j", 0.2278, 0.2278, 0.1836], ["Sc", "8j", 0.2436, 0.2436, 0.3996], ["O", "4e", 0, 0, 0.0939], ["O", "4e", 0, 0, 0.3736], ["O", "4g", 0.283, 0.717, 0], ["O", "8h", 0, 0.5, 0.1116], ["O", "8j", 0.3087, 0.3087, 0.2918]], "relaxed_in": "r²SCAN", "starting_structure": "a calculated one from the Materials Project"}, "ground_state": {"method": "r²SCAN", "program": "our DFT code", "energy_above_hull_meV_per_atom": 0, "magnetic_order_without_4f_moments": "none"}, "notes_on_the_results": {"notes": ["The supercell has 192 atoms, and its images lie 11.6 Å apart. In that cell, at one mean-value k-point, away from Γ, VASP relaxed three starting distortions with PBEsol, and then with r²SCAN the lowest that stayed localised. In r²SCAN, at that k-point, the undistorted cell's lowest empty orbital is 52% on Sc and 43% on Pr, counting only what lies within spheres about the atoms, which would miss much of it if it is s-like. The electron's level is the energy of the lowest empty orbital of the distorted, neutral cell.", "The numbers below aren't settled, and the electron may not be trapped at all, since it is spread over many atoms, and bound only by the correction for the cell's size.", "The electron traps itself, and gains 0.20 eV over a free one at the conduction-band bottom. Its level lies 1.31 eV below that edge, and the distortion costs 1.11 eV of that. But little of this electron lies on any one atom. Beside defects, such electrons came out up to 1 eV deeper than in HSE06, so it may really be free.", "16% of its orbital is on one Pr, with 47% in all on three more Pr nearby. The first Pr's 7 bonds to O, of 2.31 to 2.62 Å, change by between −0.03 and +0.10 Å.", "These energies already include pydefect's correction for the cell's small size, mostly for the ions' polarisation beyond it. It lowers the electron's energy by 0.23 eV and deepens its level by 0.45 eV, but those parts depend on the supercell, and only the totals belong to the crystal. The correction uses a high-frequency permittivity of 4.4, and a static permittivity of 21.", "Starting from a distortion around Sc didn't leave the electron there in PBEsol. The 4f shell of Pr is frozen, so the electron can't go into it here. If it does in the real crystal, it is trapped more deeply.", "Hopping barrier: not settled, since at a hop's midpoint the carrier spreads too far for this cell to show whether it is still bound."]}, "run_times": {"this_property": ["Our DFT code, r²SCAN single point (48 atoms, 16 k-points): 26 s on 4 vCPUs (AMD EPYC).", "Our DFT code, r²SCAN DFPT Γ-point phonons, permittivity and Born charges with their ground state (48 atoms, 16 k-points, 16-point k-mesh for the field's response in a reduced basis): 40 min on 16 vCPUs (AMD EPYC).", "pydefect, finite-size charge corrections, 6 runs: 4 to 13 s each on 4 vCPUs, summing to 37 s."]}}